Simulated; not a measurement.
{"formula": "CdZnSe2", "space_group": "R3m", "property": "point defect", "of": {"defect": "Se on Zn's site"}, "method": {"name": "DD-RSH-CAM supercell at one k-point, with the atoms held where r²SCAN+rVV10 left them after a search in PBEsol, and corrected for its size", "program": "VASP 6.6.1, with our DFT code for the band gap and the permittivities, and pydefect 0.10.1 for the correction"}, "notes": ["Charges from +4 to −2 were calculated, in a supercell of 48 atoms whose images lie 11.0 Å apart. There, at one mean-value k-point, away from Γ, VASP relaxed 27 defect structures with PBEsol, and then, with r²SCAN+rVV10, the best at each charge that the defect held. A relaxation stops, often at its first step in the second functional, once it is predicted to gain under 4 meV more in the first or 8 meV in the second, and that gain is counted. One that runs out of steps may have up to 50 meV left. The size correction (after Kumagai and Oba) uses a static permittivity of 9.6 to 10.0 by axis.", "Only the nearest neighbours are listed, so longer bonds may be left out.", "The remaining notes are on the crystal's structure and ground state.", "The gap in r²SCAN+rVV10 is typically 20 to 30% too narrow, by our tests."], "caution": "Some of these results are doubtful; see the notes after them.", "structure": {"cell": {"a": 4.135, "c": 20.51}, "sites": [["Cd", "3a", 0, 0, 0], ["Zn", "3a", 0, 0, 0.4974], ["Se", "3a", 0, 0, 0.1282], ["Se", "3a", 0, 0, 0.6161]], "relaxed_in": "r²SCAN+rVV10", "starting_structure": "a calculated one from the Materials Project"}, "values": {"host_band_gap_eV": 2.26, "stable_charges": [2, 1, 0, -1, -2], "transition_levels": [{"charges": "+2/+1", "above_valence_band_eV": 0.18, "below_conduction_band_eV": 2.08}, {"charges": "+1/0", "above_valence_band_eV": 0.58, "below_conduction_band_eV": 1.68}, {"charges": "0/-1", "above_valence_band_eV": 1.84, "below_conduction_band_eV": 0.42}, {"charges": "-1/-2", "above_valence_band_eV": 1.86, "below_conduction_band_eV": 0.39}]}, "ground_state": {"method": "r²SCAN+rVV10", "program": "our DFT code", "energy_above_hull_meV_per_atom": 27, "magnetic_order": "none"}, "notes_on_the_results": {"notes": ["VASP then ran DD-RSH-CAM on five of the defect's structures and on the perfect cell, with the atoms held. Those are the states that were stable in r²SCAN or might become so, and the hybrid hasn't tested any other charge. The valence-band top is the perfect cell's highest level, moved by r²SCAN's step from its k-point to the true top, and the gap of 2.3 eV is DD-RSH-CAM's by our DFT code. DD-RSH-CAM's share of exact exchange falls from 100% at short range to 15% at long range, which is the inverse of the crystal's electronic permittivity, and is half way between at 0.4 Å.", "As the Fermi level rises through the gap, the defect's charge goes from +2 to +1, then 0, then −1, then −2. (+2/+1) lies 0.18 eV above the valence-band top and 2.08 eV below the conduction-band bottom. (+1/0) lies 0.58 eV above the valence-band top and 1.68 eV below the conduction-band bottom. (0/−1) lies 1.84 eV above the valence-band top and 0.42 eV below the conduction-band bottom. (−1/−2) lies 1.86 eV above the valence-band top and 0.39 eV below the conduction-band bottom.", "Counting from the valence-band top, the study from r²SCAN+rVV10's energies, in HSE06's gap of 1.7 eV, has (+1/0) at 0.34 eV; (0/−1) at 1.41 eV; (−1/−2) at 1.46 eV. That puts (+1/0) 1.38 eV, (0/−1) 0.32 eV and (−1/−2) 0.27 eV below HSE06's conduction-band bottom.", "At a charge of +2, it has 4 Se at 2.43 to 2.70 Å, where Zn had 4 Se at 2.43 to 2.50 Å. At a charge of +1, with one unpaired electron and 85% of the atoms' spin on two Se, it has 3 Se at 2.45 to 2.62 Å, where Zn had 4 Se at 2.43 to 2.50 Å (of which 1 Se is now 3.15 Å away), and lies 0.6 Å off the site. At a charge of 0, it has 3 Se at 2.48 to 2.61 Å, where Zn had 4 Se at 2.43 to 2.50 Å (of which 1 Se is now 3.43 Å away), and lies 0.9 Å off the site. At a charge of −1, with one unpaired electron and 66% of the atoms' spin on one Se, it has 3 Se at 2.50 to 2.97 Å, where Zn had 4 Se at 2.43 to 2.50 Å (of which 1 Se is now 3.52 Å away), and lies 1.2 Å off the site, and one Se atom has moved 0.7 Å away from the defect's site. At a charge of −2, it has 2 Se at 2.49 to 2.95 Å, 1 Zn at 2.65 Å and 1 Cd at 2.73 Å, where Zn had 4 Se at 2.43 to 2.50 Å (of which 2 Se are now 3.42 to 3.66 Å away), and lies 1.6 Å off the site, and one Se atom has moved 1.3 Å away from the defect's site.", "At a charge of +2, DD-RSH-CAM leaves a force of 0.8 eV/Å, net of any in the perfect cell, on an atom, so that state might gain up to some tenths of an eV by relaxing.", "That near the valence-band top, and at so high a charge, (+2/+1) may not lie in the gap at all, given the error of the correction for the cell's size.", "The charge −1 is stable by only 0.01 eV, which is within this method's error, so it may not be stable at all.", "The remaining notes are on the crystal's structure and ground state.", "Another structure of this formula, one built by analogy in space group I-42d, lies 23 meV per atom below the crystal."], "on_the_method": {"known_error": "This sort of defect wasn't checked systematically, but donors' levels deeper than 0.1 eV were 0.4 eV from measured ones on average, and anion vacancies' 0.2 eV."}}, "run_times": {"this_property": ["Our DFT code, r²SCAN DFPT permittivity and Born charges with their ground state (4 atoms, 256 k-points, 864-point k-mesh for the density and further k-points of its own for the field's response): 67 s on 4 vCPUs (AMD EPYC).", "Our DFT code, RPA@r²SCAN dielectric matrix at one q-point with its ground state (4 atoms, 4 k-points, 909 empty bands, 150 eV screening cutoff): 6 s on 16 vCPUs (Intel Xeon).", "Our DFT code, DD-RSH-CAM single point (4 atoms, 196 k-points): 42 s on 16 vCPUs (Intel Xeon).", "Our DFT code, r²SCAN single point, 2 runs (4 atoms): 5 s (108 k-points) and 7 s (392 k-points) on 4 vCPUs (AMD EPYC).", "Our DFT code, r²SCAN single point with band energies, 2 runs (4 atoms, 108 k-points): 4 s (bands at 3 k-points) and 7 s (bands at 68 k-points) on 4 vCPUs (AMD EPYC).", "Our DFT code, HSE06 single point (4 atoms, 196 k-points): 29 s on 16 vCPUs (Intel Xeon).", "Our DFT code, r²SCAN single point with band energies (4 atoms, 196 k-points, bands at 4 k-points): 8 s on 4 vCPUs (Intel Xeon).", "Our DFT code, r²SCAN DFPT Γ-point phonons, permittivity and Born charges with their ground state (4 atoms, 256 k-points, 864-point k-mesh for the density and further k-points of its own for the field's response): 17 s on 16 vCPUs (AMD EPYC).", "pydefect, finite-size charge corrections, 29 runs: 2 to 3 s each on 4 vCPUs (AMD EPYC), summing to 65 s.", "Its runs, timed or not, include those on the perfect crystal, and the semilocal search for the defect's structures."]}}